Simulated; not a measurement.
{"formula": "NaBa4Re3O12", "space_group": "Im-3m", "property": "electric field gradients and quadrupole couplings", "method": {"name": "r²SCAN", "program": "dft", "known_error": "In our tests on 74 crystals, 83 quadrupole couplings of various elements lay typically 10% from the measured ones, and within 25% four times in five, though small ones can be far off."}, "notes": ["The gradients are for atoms at rest. Vzz is the tensor's principal value of largest size. A coupling is the size of eQVzz/h, for the isotope's tabulated quadrupole moment Q (Stone, IAEA, INDC(NDS)-0833, 2021). A site's number counts its element's sites in the structure's order. The gradients are calculated with harder PAW data than usual, which can change the gradients at elements other than Re by about a tenth.", "Spin–orbit coupling is left out, which can move the gradients at and beside Re. In our tests it moved some heavy elements' by next to nothing, and Bi's in Bi₂Se₃ by over half."], "values": {"sites": {"Na": {"Vzz_1e21_V_per_m2": 0.0}, "Ba": {"Vzz_1e21_V_per_m2": 1.67, "asymmetry": 0.0, "isotope": "137Ba", "quadrupole_coupling_size_MHz": 9.53, "highest_NQR_line_MHz": 4.77}, "Re": {"Vzz_1e21_V_per_m2": -28.4, "asymmetry": 0.0, "Vzz_axis": "along ⟨100⟩ (towards a neighbouring O)", "isotope": "187Re", "quadrupole_coupling_size_MHz": 1332, "highest_NQR_line_MHz": 400}, "O1": {"Vzz_1e21_V_per_m2": 8.99, "asymmetry": 0.0, "isotope": "17O", "quadrupole_coupling_size_MHz": 5.57, "highest_NQR_line_MHz": 1.67}, "O2": {"Vzz_1e21_V_per_m2": -1.95, "asymmetry": 0.0, "isotope": "17O", "quadrupole_coupling_size_MHz": 1.21, "highest_NQR_line_MHz": 0.363}}}, "structure": {"cell": {"a": 8.143}, "sites": [["Na", "2a", 0, 0, 0], ["Ba", "8c", 0.25, 0.25, 0.25], ["Re", "6b", 0, 0.5, 0.5], ["O", "12d", 0.25, 0, 0.5], ["O", "12e", 0.272, 0, 0]], "relaxed_in": "r²SCAN", "starting_structure": "a calculated one from the Alexandria database"}, "ground_state": {"method": "r²SCAN", "program": "dft", "energy_above_hull_meV_per_atom": 54, "magnetic_order": "none"}, "notes_on_the_results": {"notes": ["Among the atoms of Re, Vzz lies along 3 different directions.", "By Löwdin's projections, Re's d orbitals hold 4.94 electrons, and dxy + dx²−y² − (dxz + dyz)/2 − dz² is +0.62, with z along the axis of Vzz. These counts move charge from anions to cations, so they compare only between sites with like neighbours, and to about 0.03 electron. A positive imbalance makes Vzz more positive, but uneven p orbitals, which aren't counted, often outweigh it.", "The remaining notes are on the crystal's structure and ground state.", "At its size, the gap in r²SCAN is typically 20 to 40% too narrow, by our tests, and can be under half the real one."]}, "run_times": {"this_property": ["r²SCAN single point with electric field gradients (20 atoms, 6×6×6 k-mesh, 800 eV cutoff): 46 s on 4 vCPUs (Intel Xeon).", "r²SCAN single point (20 atoms, 6×6×6 k-mesh): 14 s on 4 vCPUs (Intel Xeon).", "Together these used 4.0 vCPU-minutes."]}}